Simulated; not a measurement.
{"material": "Ir(001) on LaScO₃(001) (orthorhombic perovskite structure)", "family": "metal films on oxides and halides", "design": {"metal": "Ir(001)", "substrate": "LaScO3(001)"}, "interface": "Ir(001) on LaScO₃(001) (orthorhombic perovskite structure)", "metal_structure": "fcc", "model": "A clean film on a clean face, at 0 K. It is strained to a common cell with at least six of its atoms to a layer, and never to a smaller one or a multiple of that, even where the two lattices match, so it usually meets the face at many different sites. The work of adhesion is the work to part them, or twice the metal's surface energy if that is less. The contact angle follows from it by the Young–Dupré equation.", "method": "r²SCAN+rVV10 with PAW at 450 eV, in the DFT code. The learned potential PET-MAD searched for the face's reconstruction and the film's placing, and DFT relaxed the lowest that it found, with the ceramic's lower half held and the film's outer layers rigid. There is no dipole correction. Each material's crystal and surface energy, and an insulator's band edges, were calculated once beforehand, and aren't among this design's timed runs.", "check_against_measurements": {"summary": "The work of adhesion was compared with published wetting, mostly read at second hand (Harding 1970, Ogino 1973, Li 1992, Gladkikh 2015, and others). Nearly all is of liquid drops, whose works were divided by 0.78, the median ratio of the liquids' measured tensions to the calculated surface energies. On 46 pairs, changes were 0.73 J/m² off, against 0.84 for predicting none, but changes of substrate alone were no better than predicting none, and Fe, Co and Ni on silica came out about 1 J/m² too low. So the least change is supported only for a change of metal. A single contact angle, fitted to all pairs, does better, at 0.60. Pairs that reacted in the laboratory were left out, though some are allowed here, such as Ti on MgO. The angle was not scored, and the height and the barrier are unchecked. Three pairs that were found later, on Y₂O₃ and BaTiO₃, were missed by 0.4 to 0.6 J/m², and leave those figures nearly as they are. Only 16 of the listed crystals were compared, so the rest are unchecked, as are films of Sb, Bi and compounds.", "properties": {"work of adhesion": {"bar": "missed, with an error in a change of 0.73 J/m² where at most 0.45 was allowed, and 73% of signs right where 80% were needed", "least_change_taken_as_resolved": "0.8 J/m²"}}, "failed": {"a work of adhesion's change between two substrates": "an error in a change of 0.68 J/m², against a bar of 0.45 and 0.60 for predicting no change"}}, "known_limit": "The work to part is the strained film's, while the metal's surface energy is the unstrained one. The contact angle, the cap on the work of adhesion and any interface energy therefore mix the two, and may be biased where the strain changes the film's area by over 5%, as it does in this cell. The size of that bias wasn't calculated.", "work_of_adhesion_J_per_m2": 2.23, "work_to_part_J_per_m2": 2.23, "work_to_part_before_sides_relax_J_per_m2": 2.72, "work_to_part_by_PET_MAD_J_per_m2": 1.54, "given_back_as_sides_relax_J_per_m2": {"film": 0.13, "ceramic": 0.36}, "contact_angle_degrees": 112, "metal_surface_energy_J_per_m2": 3.55, "ceramic_surface_energy_mean_of_both_faces_J_per_m2": 1.52, "first_layer_above_highest_ceramic_atom_angstrom": 1.99, "first_layer_to_nearest_ceramic_atom": {"Ir–O": {"least_angstrom": 2.01, "mean_angstrom": 2.7, "film_atoms": 6, "film_atoms_near_the_least": 3, "near_means_within_angstrom": 0.35}, "Ir–La": {"least_angstrom": 3.06, "mean_angstrom": 3.36, "film_atoms": 6, "film_atoms_near_the_least": 3, "near_means_within_angstrom": 0.35}, "Ir–Sc": {"least_angstrom": 2.98, "mean_angstrom": 3.37, "film_atoms": 6, "film_atoms_near_the_least": 2, "near_means_within_angstrom": 0.35}}, "in_the_top_angstrom_of_a_cell_of_the_bare_face": "3 O, 2 La and 2 Sc", "area_angstrom2": 46.6, "film_principal_strains": [0.0651, -0.0077], "angle_as_laid_between_film_shortest_in_plane_bond_and_face_shortest_repeat_degrees": 0.0, "k_mesh": [5, 3, 1], "electron_barrier_with_HSE06_edges_eV": 2.96, "ceramic_HSE06_gap_on_its_mesh_eV": 5.86, "barrier_range_over_the_middle_atoms_eV": 0.37, "barrier_definition": "The bulk's HSE06 conduction edge, lined up on the electrostatic potential at the slab's middle atoms, less the slab's r²SCAN+rVV10 Fermi level. The range is the span of those atoms' line-ups. That span is between single sites of a thin, relaxed slab, and isn't the mean's error. In 173 test designs the innermost atoms alone moved the mean by at most about 0.25 eV.", "bulk_HSE06_and_r2SCAN_edges_seconds_on_16_CPUs": 309, "crystals": ["LaScO₃ is indexed in Pnma, with a = 5.776 Å, b = 8.071 Å, c = 5.665 Å, as DFT relaxed it. It started from the Crystallography Open Database's entry 1532823, which PET-MAD relaxed first."], "structure_relaxed_by_PET_MAD": {"cell_angstrom": [[5.776, 0.0, 0.0], [0.0, 8.071, 0.0], [0.0, 0.0, 28.738]], "elements": ["O", "O", "O", "La", "Sc", "Sc", "La", "O", "O", "O", "O", "O", "O", "La", "Sc", "Sc", "La", "O", "O", "O", "O", "O", "O", "La", "Sc", "Sc", "La", "O", "O", "O", "O", "O", "O", "La", "Sc", "Sc", "La", "O", "O", "O", "Ir", "Ir", "Ir", "Ir", "Ir", "Ir", "Ir", "Ir", "Ir", "Ir", "Ir", "Ir", "Ir", "Ir", "Ir", "Ir", "Ir", "Ir", "Ir", "Ir", "Ir", "Ir", "Ir", "Ir"], "positions_angstrom": [[3.713, 4.114, 5.5], [3.713, 8.003, 5.502], [0.271, 2.022, 5.806], [2.697, 6.058, 6.321], [5.529, 0.083, 6.372], [5.529, 3.96, 6.371], [2.684, 2.023, 6.149], [0.149, 6.058, 6.53], [1.631, 3.757, 7.514], [1.63, 0.295, 7.516], [4.666, 3.684, 8.126], [4.666, 0.357, 8.128], [3.124, 6.056, 8.607], [0.253, 2.021, 9.157], [2.876, 8.07, 9.166], [2.877, 4.042, 9.165], [5.584, 6.056, 9.18], [2.703, 2.02, 9.693], [1.18, 4.453, 10.339], [1.18, 7.654, 10.339], [4.067, 4.475, 10.854], [4.067, 7.633, 10.853], [5.556, 2.02, 11.492], [2.657, 6.057, 11.965], [5.761, 8.065, 12.02], [5.761, 4.045, 12.02], [3.101, 2.023, 12.058], [0.23, 6.056, 12.545], [1.711, 3.575, 13.182], [1.716, 0.46, 13.178], [4.515, 3.716, 13.684], [4.519, 0.319, 13.688], [3.022, 6.055, 14.358], [5.774, 2.02, 14.855], [2.796, -0.0, 14.902], [2.795, 4.039, 14.902], [5.444, 6.056, 14.86], [3.187, 2.02, 15.464], [0.899, 4.212, 15.634], [0.899, 7.903, 15.634], [0.873, 4.652, 17.602], [0.836, 2.018, 17.802], [0.874, 7.457, 17.603], [3.763, 4.758, 17.636], [3.687, 2.018, 17.495], [3.764, 7.352, 17.634], [2.238, 6.057, 19.422], [2.358, 3.374, 19.461], [2.357, 0.669, 19.464], [-0.483, 6.057, 19.434], [-0.665, 3.365, 19.434], [-0.665, 0.676, 19.433], [0.86, 4.712, 21.321], [0.86, 2.022, 21.321], [0.86, 7.403, 21.321], [3.748, 4.712, 21.321], [3.748, 2.022, 21.321], [3.748, 7.403, 21.321], [2.304, 6.057, 23.238], [2.304, 3.367, 23.238], [2.304, 0.676, 23.238], [-0.584, 6.057, 23.238], [-0.584, 3.367, 23.238], [-0.584, 0.676, 23.238]]}, "structure_relaxed_by_DFT": {"cell_angstrom": [[5.776, 0.0, 0.0], [0.0, 8.071, 0.0], [0.0, 0.0, 28.738]], "elements": ["O", "O", "O", "La", "Sc", "Sc", "La", "O", "O", "O", "O", "O", "O", "La", "Sc", "Sc", "La", "O", "O", "O", "O", "O", "O", "La", "Sc", "Sc", "La", "O", "O", "O", "O", "O", "O", "La", "Sc", "Sc", "La", "O", "O", "O", "Ir", "Ir", "Ir", "Ir", "Ir", "Ir", "Ir", "Ir", "Ir", "Ir", "Ir", "Ir", "Ir", "Ir", "Ir", "Ir", "Ir", "Ir", "Ir", "Ir", "Ir", "Ir", "Ir", "Ir"], "positions_angstrom": [[3.713, 4.114, 5.5], [3.713, 8.003, 5.502], [0.271, 2.022, 5.806], [2.697, 6.058, 6.321], [5.529, 0.083, 6.372], [5.529, 3.96, 6.371], [2.684, 2.023, 6.149], [0.149, 6.058, 6.53], [1.631, 3.757, 7.514], [1.63, 0.295, 7.516], [4.666, 3.684, 8.126], [4.666, 0.357, 8.128], [3.124, 6.056, 8.607], [0.253, 2.021, 9.157], [2.876, 8.07, 9.166], [2.877, 4.042, 9.165], [5.584, 6.056, 9.18], [2.703, 2.02, 9.693], [1.18, 4.453, 10.339], [1.18, 7.654, 10.339], [4.066, 4.462, 10.854], [4.065, 7.65, 10.856], [5.583, 2.019, 11.506], [2.663, 6.055, 11.962], [5.767, 8.066, 12.016], [5.767, 4.044, 12.016], [3.108, 2.019, 12.059], [0.206, 6.055, 12.53], [1.71, 3.577, 13.184], [1.71, 0.461, 13.183], [4.525, 3.72, 13.682], [4.525, 0.319, 13.682], [3.004, 6.055, 14.335], [5.827, 2.019, 14.826], [2.804, -0.007, 14.885], [2.804, 4.045, 14.885], [5.436, 6.055, 14.835], [3.148, 2.019, 15.446], [0.904, 4.227, 15.623], [0.904, 7.882, 15.622], [0.846, 4.647, 17.583], [0.812, 2.019, 17.793], [0.846, 7.462, 17.582], [3.738, 4.748, 17.626], [3.65, 2.019, 17.475], [3.738, 7.361, 17.626], [2.203, 6.054, 19.369], [2.352, 3.366, 19.416], [2.352, 0.671, 19.416], [-0.502, 6.054, 19.381], [-0.7, 3.358, 19.392], [-0.7, 0.68, 19.392], [0.839, 4.709, 21.283], [0.839, 2.019, 21.283], [0.839, 7.4, 21.283], [3.727, 4.709, 21.283], [3.727, 2.019, 21.283], [3.727, 7.4, 21.283], [2.283, 6.054, 23.2], [2.283, 3.364, 23.2], [2.283, 0.674, 23.2], [-0.605, 6.054, 23.2], [-0.605, 3.364, 23.2], [-0.605, 0.674, 23.2]]}, "run_times": ["search of a film's placings with PET-MAD (64 atoms): 63 s on 16 vCPUs (AMD EPYC).", "r²SCAN+rVV10 relaxation of a slab, 5 runs (24 to 64 atoms): 24 to 225 s each on 16 vCPUs (AMD EPYC, Intel Xeon).", "r²SCAN+rVV10 levels of a slab (64 atoms): 43 s on 16 vCPUs (AMD EPYC)."]}